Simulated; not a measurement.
{"formula": "Mn3Co20B6", "space_group": "Fm-3m", "property": "Raman spectrum", "method": {"name": "harmonic modes at Γ, from force constants by displacements in r²SCAN", "program": "The DFT code, with our own scripts for the modes and their symmetries", "known_error": "In our tests on 8 metals, half of 23 measured Raman lines were met within 2.1%, but three were 13 to 15% off."}, "notes": ["Only a few kinds of bond are examined in naming a mode's motion, so it may also stretch others.", "The lines' areas aren't calculated.", "Scattering by magnons is left out.", "The k-points can move a metal's low modes far: in our tests a denser mesh raised one by half in one metal, and made a large imaginary one real in another.", "The remaining notes are on the crystal's structure and ground state.", "r²SCAN puts the magnetic metals Cr, Fe and Co too low in energy beside many of their compounds, so one that has been made can seem unstable, most of all where that element is among its competing phases.", "r²SCAN can give a metal moments that are too large, or that the real one lacks, and can choose the wrong order."], "caution": "Some of these results are doubtful; see the notes after them.", "structure": {"cell": {"a": 10.435}, "sites": [["Mn", "4a", 0, 0, 0], ["Mn", "8c", 0.25, 0.25, 0.25], ["Co", "32f", 0.3833, 0.3833, 0.3833], ["Co", "48h", 0, 0.173, 0.173], ["B", "24e", 0.2702, 0, 0]], "relaxed_in": "r²SCAN", "starting_structure": "a calculated one from the Materials Project"}, "values": {"lines_allowed_by_symmetry": 13, "strongest_line_cm-1": null, "strongest_line_percent_of_area": null, "strongest_line_efficiency_1e-9_per_cm_per_sr": null, "total_efficiency_1e-9_per_cm_per_sr": null, "lines": [{"frequency_cm-1": 123, "symmetry": "T2g", "kinetic_energy_and_motion": "Co 62%, Mn 38%"}, {"frequency_cm-1": 187, "symmetry": "T2g", "kinetic_energy_and_motion": "Co 96%"}, {"frequency_cm-1": 193, "symmetry": "Eg", "kinetic_energy_and_motion": "Co 87%"}, {"frequency_cm-1": 213, "symmetry": "A1g", "kinetic_energy_and_motion": "Co 92%"}, {"frequency_cm-1": 236, "symmetry": "T2g", "kinetic_energy_and_motion": "Co 78%, Mn 19%"}, {"frequency_cm-1": 260, "symmetry": "T2g", "kinetic_energy_and_motion": "Co 59%, Mn 39%"}, {"frequency_cm-1": 298, "symmetry": "Eg", "kinetic_energy_and_motion": "Co 99%"}, {"frequency_cm-1": 306, "symmetry": "Eg", "kinetic_energy_and_motion": "Co 99%"}, {"frequency_cm-1": 307, "symmetry": "T2g", "kinetic_energy_and_motion": "Co 100%"}, {"frequency_cm-1": 308, "symmetry": "A1g", "kinetic_energy_and_motion": "Co 98%"}, {"frequency_cm-1": 447, "symmetry": "A1g", "kinetic_energy_and_motion": "B 90%; stretches Co–B"}, {"frequency_cm-1": 479, "symmetry": "Eg", "kinetic_energy_and_motion": "B 85%, Co 15%; stretches Co–B"}, {"frequency_cm-1": 546, "symmetry": "T2g", "kinetic_energy_and_motion": "B 96%; stretches Co–B"}], "optical_modes_by_where_symmetry_allows_them": {"Raman": "3A1g + 4Eg + 6T2g", "infrared": "8T1u", "neither Raman nor infrared": "A2g + 2A2u + 2Eu + 4T1g + 4T2u"}}, "ground_state": {"method": "r²SCAN", "program": "dft", "energy_above_hull_meV_per_atom": 44, "magnetic_order": "ferromagnetic"}, "notes_on_the_results": {"notes": ["In r²SCAN the crystal has no gap, so any laser would be in resonance.", "A separate calculation of its harmonic spectrum, by frozen waves, found no imaginary mode at its own wavevectors."]}, "run_times": {"this_property": ["r²SCAN finite-difference Γ-point phonons with their ground state (29 atoms, 7×7×7 k-mesh, spin-polarised): 22 min on 16 vCPUs (AMD EPYC)."]}}